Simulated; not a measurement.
{"step": "cyclo[CCCHCHCH]* → CHCHCHCC*", "face": "δ-Ni₂Si(100)", "about": "Part of a network of reactions for the thermal atomic layer deposition of Ni2Si on itself. The slab was cut from the crystal at rev-vdW-DF2's lattice (a = 5.016, b = 3.715, c = 7.040 Å), and is 6.9 Å thick, with its lowest 44% of atoms held and Ni outermost. In rev-vdW-DF2 it had the lowest surface energy, by only 1 to 3%, of 57 endings of 9 low-index faces that aren't polar, each in its smallest cell, at chemical potentials midway between those of the film's equilibria with its two neighbouring solids. In rev-vdW-DF2's tests of this slab with Cl, CO and an adatom, a finer k-mesh than the energies' moved an energy of adsorption by up to 0.007 eV (0.5%), a wider cell (where the site was the same) by 0.009 eV (0.7%), and more held layers by 0.07 eV (5.0%), where the percentages are of those energies' mean size. The film is taken to be this form of the crystal, though it may grow in another, or be amorphous.", "method": "Plane-wave PAW DFT in our DFT code. rev-vdW-DF2 made the structures and vibrations, from starts that learned potentials proposed, and r²SCAN+rVV10, optB88-vdW and RPBE are single points on those structures. optB88-vdW is close kin to rev-vdW-DF2, so their agreement shows little, and RPBE has no dispersion, so it binds large fragments too weakly. A star marks what is adsorbed. Each fragment is alone in its cell on a clean face, where a film that grows is crowded and rough. Energies are electronic, with no zero-point energy unless they say so. The slab is Ni48Si24, with its lowest 32 atoms held, in a cell of 1.05 nm² by 22.5 Å, with a dipole correction. Its k-mesh is 2×2 shifted for structures and 3×3 for energies, which are extrapolated from a Gaussian smearing of 0.2 eV. Each energy had a search for lower electronic states. rev-vdW-DF2's also tested for a magnet, and the other methods have spin only where it found one. Wavenumbers are with the slab held still, so by the reduced mass the stretch of a bond to one of its atoms is too low, by up to about half where that atom is much the lighter. Reactants and products are each at their lowest found, and apart, from runs that aren't among those timed here. Atoms count as bonded within 1.22 times the sum of their covalent radii plus 0.1 Å, and hollows of different stacking aren't told apart.", "search": "The learned potential PET-MAD began 18 scans and 40 guesses with the bonds half made, and refined the lowest, which it also tried at 24 other places. Another learned potential climbed from 32 copies of the lowest tops. DFT tried 2 of the lowest paths, and a lower one may exist. Moves between sites and conformers are taken to be faster than the step. One calculator jumped between all these structures, which is the likely cause of any warning on its trajectory's energy.", "known_errors": ["Against 15 barriers of small molecules on Ru, Rh, Ir and NiAl, derived from measurements (three are those of functionals that match molecular beams, one of them RPBE), the mean absolute error was 0.41 eV (46% of the mean size) in rev-vdW-DF2, 0.50 (55%) in r²SCAN+rVV10, 0.35 (39%) in optB88-vdW and 0.16 (18%) in RPBE. On average rev-vdW-DF2 put the 7 from the gas 0.56 eV (77%) too low, the 5 splittings on the surface 0.29 eV (31%) too low and the 3 recombinations 0.28 eV (22%) too high. In rev-vdW-DF2, 29 differences between them of over 0.2 eV (0.87 on average) were 58% off, and 86% had the right sign. So rev-vdW-DF2 missed our pass mark (0.2 eV and 25%, with differences under 50% off and 85% right in sign). RPBE met it. Trends between faces are barely tested. No measured case had a halogen, a precursor or a large ligand, or was on Mo or a silicide.", "A random 162 steps were searched again on PET-MAD alone, about three times as hard and from another seed. In rev-vdW-DF2 its top was over 0.1 eV lower (about 14% of a typical barrier) in 24, and that much higher in 11. Only 10 of the lower ones were converged saddles that lead to the products, and those were at most 0.5 eV lower.", "As a test of the program alone, VASP made r²SCAN+rVV10 single points on the same structures for 1099 steps of smaller fragments without spin. Its barriers differed from our DFT code's by a mean 0.004 eV (0.6% of their mean size), and by at most 0.03."], "outcome": "The top is a saddle that was converged on DFT's forces, with a negative curvature along its mode. DFT relaxations from its two sides gave the structures before and after it. Those could stop at 0.05 eV/Å, so either may be a shelf and no true minimum.", "top_above_the_reactants_eV": {"rev-vdW-DF2": 1.3, "r²SCAN+rVV10": 1.32, "optB88-vdW": 1.32, "RPBE": 1.35, "range": "0.05 eV, 4% of their mean size (0.02 eV without RPBE)"}, "reaction_energy_eV": {"rev-vdW-DF2": 0.79, "r²SCAN+rVV10": 0.66, "optB88-vdW": 0.82, "RPBE": 0.89, "range": "0.23 eV, 29% of their mean size (0.16 eV without RPBE)", "signs": "agree"}, "rates": {"about": "By transition-state theory, at kT/h over the highest in free energy of the top and the two sides, with no tunnelling, diffusion or count of equivalent paths. Where two fragments meet, a constant is per site, and is to be multiplied by both coverages. The adsorbate's atoms vibrate harmonically on a rigid slab, with imaginary modes and those under 50 cm⁻¹ raised to that, which understates the entropy of what is loosely bound.", "°C": [200, 300, 400], "forward": {"rev-vdW-DF2_zero_point_change_to_the_top_eV": -0.07, "rev-vdW-DF2_prefactor_over_the_top_at_300_°C_per_s": "7.4e+12", "log10_rate_constant_per_s": {"rev-vdW-DF2": [-0.2, 2.1, 3.8], "r²SCAN+rVV10": [-0.5, 1.9, 3.6], "optB88-vdW": [-0.4, 1.9, 3.6], "RPBE": [-0.7, 1.7, 3.4], "range": [0.5, 0.4, 0.4], "range_without_RPBE": [0.3, 0.2, 0.2]}}, "backward": {"rev-vdW-DF2_zero_point_change_to_the_top_eV": -0.05, "rev-vdW-DF2_prefactor_over_the_top_at_300_°C_per_s": "5.2e+12", "log10_rate_constant_per_s": {"rev-vdW-DF2": [7.8, 8.7, 9.3], "r²SCAN+rVV10": [6.1, 7.3, 8.1], "optB88-vdW": [7.9, 8.8, 9.4], "RPBE": [8.3, 9.1, 9.7], "range": [2.2, 1.8, 1.6], "range_without_RPBE": [1.8, 1.5, 1.3]}}}, "in_rev-vdW-DF2": {"apart": {"cyclo[CCCHCHCH]*": "C to 1 Ni and 1 Si (×2); C to 1 Ni (×2)", "CHCHCHCC*": "C to 2 Ni and 1 Si; C to 1 Ni (×3); C to 1 Ni and 1 Si"}, "along_the_path": {"before": {"eV_against_the_top_on_the_structures_mesh": -1.33, "parting_C1–C7_Å": 1.45, "bonded": "C to 1 Ni and 1 Si (×2); C to 1 Ni (×2)"}, "top": {"eV_against_the_top_on_the_structures_mesh": 0.0, "parting_C1–C7_Å": 2.1, "bonded": "C to 2 Ni and 1 Si; C to 1 Ni and 1 Si; C to 1 Ni (×2)"}, "after": {"eV_against_the_top_on_the_structures_mesh": -0.19, "parting_C1–C7_Å": 2.58, "bonded": "C to 2 Ni and 1 Si; C to 1 Ni and 1 Si; C to 1 Ni (×2)"}}, "at_the_top": {"bonds_to_the_slab_Å": {"C1–Si(s)": [1.87], "C1–Ni(s)": [1.91, 2.12], "C2–Si(s)": [1.92], "C2–Ni(s)": [2.13], "C3–Ni(s)": [2.1], "C7–Ni(s)": [1.89]}, "own_bonds_Å": {"C1–C2": 1.44, "C2–C3": 1.43, "C3–H4": 1.09, "C3–C5": 1.44, "C5–H6": 1.09, "C5–C7": 1.37, "C7–H8": 1.1}, "bader_charge_e": -1.74, "bader_charges_e": {"C1": -0.91, "C2": -0.67, "C3": -0.1, "H4": 0.05, "C5": -0.0, "H6": 0.04, "C7": -0.21, "H8": 0.06}, "work_function_eV": {"clean": 4.95, "with_it": 4.6}, "d_band_centre_of_the_bonded_atoms_when_clean_eV": -1.52, "largest_move_of_a_slab_atom_Å": 0.32, "wavenumbers_cm-1": "277i 145 209 307 334 367 444 497 575 629 667 744 822 855 995 1040 1058 1206 1234 1331 1436 2989 3058 3079", "structure_Å": "C1 0.00 0.00 0.53; C2 -1.10 0.86 0.88; C3 -0.84 1.82 1.90; H4 -1.64 2.39 2.38; C5 0.43 1.61 2.54; H6 0.64 2.06 3.51; C7 1.34 0.78 1.94; H8 2.16 0.35 2.53; Ni(s) -0.16 0.81 -1.42; Si(s) 0.15 -1.46 -0.62; Ni(s) 1.83 0.38 0.16; Si(s) -2.39 0.96 -0.54; Ni(s) -0.74 2.78 0.04"}}, "run_times": ["a search for a fragment's poses with the learned potential PET-MAD (80 atoms): 582 s on 16 vCPUs (AMD EPYC).", "a search for a step's saddles with the learned potential PET-MAD (80 atoms): 526 s on 16 vCPUs (AMD EPYC).", "rev-vdW-DF2 search for a saddle and its ends in our DFT code, with the learned potential PET-MAD choosing the steps (80 atoms): 468 s on 16 vCPUs (AMD EPYC).", "rev-vdW-DF2 relaxation of a slab in our DFT code (72 atoms): 23 s on 16 vCPUs (AMD EPYC).", "rev-vdW-DF2 single point on a slab in our DFT code, with a search for lower electronic states, 3 runs (72 to 80 atoms): 21 to 250 s each on 16 vCPUs (AMD EPYC).", "r²SCAN+rVV10 single point on a slab in our DFT code, with a search for lower electronic states, 2 runs (72 to 80 atoms): 89 to 114 s each on 16 vCPUs (AMD EPYC).", "optB88-vdW single point on a slab in our DFT code, with a search for lower electronic states, 2 runs (72 to 80 atoms): 32 to 54 s each on 16 vCPUs (AMD EPYC).", "RPBE single point on a slab in our DFT code, with a search for lower electronic states, 2 runs (72 to 80 atoms): 26 to 88 s each on 16 vCPUs (AMD EPYC, Intel Xeon).", "searches for saddles and their ends with a learned potential, and not DFT (80 atoms): 28 s on one shared H100.", "rev-vdW-DF2 force constants of an adsorbate by finite differences in our DFT code, 2 runs (80 atoms): 219 to 320 s each on 16 vCPUs (AMD EPYC)."]}